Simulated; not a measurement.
{"formula": "CaNiRhAs2", "space_group": "I-4m2", "property": "optical response and colour of a metal", "method": {"name": "r²SCAN", "program": "dft", "known_error": "In our tests on 21 metals, its reflectance near 633 nm missed the measured one by 4 percentage points in the median, but by 19 to 28 in copper, TiN and AuAl₂, and in an earlier test by 38 in VN."}, "notes": ["The spectrum is that of independent particles, without local fields or spin–orbit coupling. The free electrons' damping isn't calculated, but taken as 0.1 eV. The transitions between bands are smeared by 0.1 eV, and their lifetimes, which would smooth peaks and dips, are left out.", "A reflectance is a flat surface's at normal incidence, and the colour is that of its mirror reflection in daylight. They and ε are means over polarisations. The film is free-standing and has that mean ε, and the sunlight is AM1.5G. The sphere is far smaller than the wavelength, and a value for a range is a mean over photon energy.", "The lowest plasmon is taken as the first energy at which ε₁ rises through zero with an ε₂ under 2, or under 5 if that zero is sharp. The strongest peak of energy loss can lie far higher. Over 8 eV ε₁ often grazes zero, so the plasmon can be many eV wide, and another zero could have counted. Its energy hasn't been tested against measurement."], "caution": "The crystal's structure or ground state is in some doubt; see the notes after the results.", "structure": {"cell": {"a": 4.136, "c": 10.157}, "sites": [["Ca", "2a", 0, 0, 0], ["Ni", "2c", 0, 0.5, 0.25], ["Rh", "2d", 0, 0.5, 0.75], ["As", "4e", 0, 0, 0.3709]], "relaxed_in": "r²SCAN", "starting_structure": "a calculated one from the Alexandria database"}, "values": {"unscreened_plasma_energy_of_free_electrons_eV": 3.93, "least_unscreened_plasma_energy_over_polarisations_eV": 3.64, "polarisation_of_plasmon_and_onset": "along c", "lowest_plasmon_eV": 16.65, "interband_onset_eV": null, "reflectance_percent": {"450 nm": 46, "550 nm": 46, "633 nm": 47, "650 nm": 47}, "permittivity_at_633_nm": {"ε1": 2.8, "ε2": 14}, "interband_ε2": {"0.5 eV": 63, "0.75 eV": 34, "1 eV": 16, "1.25 eV": 14, "1.5 eV": 14, "2 eV": 14, "3 eV": 8.9, "5 eV": 5.9}, "colour_CIELAB": {"L*": 74, "a*": 0, "b*": 1, "C*": 1}, "sunlight_absorbed_by_an_opaque_piece_percent": 46, "daylight_through_a_10_nm_film_percent": 32, "width_of_hyperbolic_range_eV": 0.0, "absorption_of_a_small_sphere_in_water_um2_per_um3": {"400 to 700 nm": 22, "700 to 1350 nm": 7.6}, "mean_interband_ε2_from_800_to_2500_nm": 25}, "ground_state": {"method": "r²SCAN", "program": "dft", "energy_above_hull_meV_per_atom": 76, "magnetic_order": "none"}, "notes_on_the_results": {"notes": ["The free electrons' plasma energy is 3.93 eV (3.6 across c and 4.4 along c). The plasmon is given for light polarised along c, where the crystal conducts best. That polarisation's ε₁ first rises through zero at 2.97 eV, but with an ε₂ of 5.1 that is too damped to count as a plasmon. The lowest zero that is sharp, or has little loss, is the plasmon at 16.65 eV.", "Up to 8 eV, the mean ε₂ of the transitions between bands has local peaks of 8.1 at 4.0 eV and 7.7 at 7.0 eV. For light polarised along c, the ε₂ of the transitions between bands is already over 1 at 0.3 eV, the lowest energy that is looked at, so no onset is given. A clear window, in which it stays under 1 just above the plasmon, is looked for only where the plasmon lies under 5 eV.", "At 633 nm, by axis, ε is 5.5 + 17i across c and −2.6 + 8.1i along c.", "The absorption of a small sphere of it in water has no strong, clear peak between 0.5 and 5 eV, but rises to 49 μm² per μm³ by 5 eV. The sphere's plasmon needs ε₁ near −3.5 and a small ε₂.", "From 1.21 eV to 2.73 eV, ε₁ is negative for one polarisation and positive for another, and that is the widest of several such stretches. But to count as hyperbolic it has to be larger in size than ε₂ in both, and no such range is 0.05 eV wide. Within that stretch it comes nearest at 1.84 eV, where ε is 5.9 + 15i across c and −5.5 + 7.2i along c.", "The remaining notes are on the crystal's structure and ground state.", "The crystal lies 76 meV per atom above another structure of this formula, one built by analogy with a form of LaNiRhAs₂, in space group P4/nmm."]}, "run_times": {"this_property": ["r²SCAN single point with independent-particle optics (5 atoms, 864 k-points, 81 bands, k·p interpolation between the k-points): 99 s on 4 vCPUs (Intel Xeon)."]}}